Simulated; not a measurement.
{"formula": "Cs3TlU2Te6", "space_group": "C2/m", "property": "orbital make-up of the electronic states", "method": {"name": "r²SCAN+rVV10, with Löwdin's projections of the states", "program": "our DFT code", "known_error": "In our tests on 61 crystals, our DFT code and VASP agreed within 0.05 eV on a centre and 1 point on a share nine times in ten, but another choice of orbitals often changes a share by 10 to 60% of itself, and typically moves a centre by 0.1 eV, or by 0.3 for an early metal's d and 0.7 for a metal's p."}, "notes": ["Our DFT code projects the states on free atoms' orbitals, made orthogonal by Löwdin's method, and our own script averages over energy, so counts and shares are approximate.", "A shell's centre is the mean energy of the middle 80% of its filled states, over all its element's atoms, and its marks are the means around their 10% and 90% points. Its count includes its share of the bonds, so a formally empty shell has one too.", "In reality the 5f states of U are much changed by spin–orbit coupling and by correlation, which are left out, so their figures are only a rough guide.", "Densities of states are of both spins, and are converged to about 5%, except beside narrow peaks and in dips. Those at the Fermi level are averaged over about 0.1 eV, so beside a steep edge they take in its tail.", "The empty d shell of Cs isn't projected on, though those of Ca, Sr and Ba are. So the other atoms' figures take in part of that weight, and can read up to about a fifth higher than they would beside one of those three.", "The rest of the states lies in shells that aren't named, such as most elements' outer s, or in no orbital, as between the atoms. Most metals' empty p shells aren't projected on, so their neighbours' counts and shares take in part of that weight.", "The d shell of U is wide enough to take in part of the neighbours' states, so its weight in the filled states and at the Fermi level can be too high.", "These states are calculated without spin–orbit coupling, which would split Cs 5p, Te 5p and Tl 6p.", "The remaining notes are on the crystal's structure and ground state.", "A partly filled 5f shell has several states in r²SCAN, and a calculation can end in one that is up to 0.1 eV per atom above the lowest, with another gap and another ranking of the magnetic orders. In our tests, r²SCAN's volumes for metals with moments on uranium ran from 4% too small to 7% too large.", "DFT can miss strong correlation in the 5f bands of uranium, so the real states at the Fermi level may be quite different.", "The ground state's two gaps alone don't show whether spin–orbit coupling has inverted the bands.", "r²SCAN+rVV10 can give a metal moments that are too large, or that the real one lacks, and can choose the wrong order."], "caution": "The crystal's structure or ground state is in some doubt; see the notes after the results.", "structure": {"cell": {"a": 8.103, "b": 13.928, "c": 9.158, "beta": 106.73}, "sites": [["Cs", "2a", 0, 0, 0], ["Cs", "4g", 0, 0.3488, 0], ["Tl", "2d", 0, 0.5, 0.5], ["U", "4h", 0, 0.1683, 0.5], ["Te", "4i", 0.1998, 0, 0.6886], ["Te", "8j", 0.2488, 0.3175, 0.6976]], "relaxed_in": "r²SCAN+rVV10", "starting_structure": "a calculated one from the Alexandria database"}, "values": {"filled_shells": {"Cs 5p": {"electrons_per_atom": 6.0, "centre_eV": -9.12, "lower_mark_eV": -9.6, "upper_mark_eV": -8.9}, "Tl 6s": {"electrons_per_atom": 1.9, "centre_eV": -4.43, "lower_mark_eV": -5.7, "upper_mark_eV": -0.7}, "Tl 6p": {"electrons_per_atom": 1.2, "centre_eV": null, "lower_mark_eV": null, "upper_mark_eV": -1.5}, "U 6d": {"electrons_per_atom": 2.4, "centre_eV": null, "lower_mark_eV": null, "upper_mark_eV": -1.2}, "U 5f": {"electrons_per_atom": 2.9, "centre_eV": -0.75, "lower_mark_eV": -1.7, "upper_mark_eV": -0.2}, "Te 5s": {"electrons_per_atom": 1.7, "centre_eV": -10.52, "lower_mark_eV": -11.1, "upper_mark_eV": -9.1}, "Te 5p": {"electrons_per_atom": 4.6, "centre_eV": -1.97, "lower_mark_eV": -3.2, "upper_mark_eV": -1.0}}, "states_at_the_fermi_level_per_eV_per_atom": 0.19, "mean_states_per_eV_per_atom_in_ranges_from_the_fermi_level": {"−1.5 to 0 eV": 0.82, "−0.3 to 0 eV": 0.47, "0 to 0.3 eV": 0.17, "0 to 1.5 eV": 0.51}, "shares_at_the_fermi_level_percent": {"U 5f": 77, "Te 5p": 13, "U 6d": 6, "Te 5s": 1, "the rest": 2}, "states_at_the_fermi_level_per_eV_per_atom_of_its_element": {"Tl 6s": 0.007, "Tl 6p": 0.002, "U 6d": 0.064, "U 5f": 0.86, "Te 5s": 0.003, "Te 5p": 0.05}}, "ground_state": {"method": "r²SCAN+rVV10", "program": "our DFT code", "energy_above_hull_meV_per_atom": 0, "magnetic_order": "ferromagnetic", "kind_of_order_is_decided_in_this_method": false}, "notes_on_the_results": {"notes": ["Part of Tl 6p lies far down, among the s bands, which pull its lower mark down to −10.6 eV, and can pull its centre too, which comes out at −3.49 eV, so neither is given as a value.", "Part of U 6d lies far down, among the s bands, which pull its lower mark down to −10.4 eV, and can pull its centre too, which comes out at −3.21 eV, so neither is given as a value.", "Energies are from the Fermi level, and states are counted down to −12 eV, or −17 for Cs 5p, Tl 6s, Tl 6p, U 6d, Te 5s and Te 5p. A shell may have gaps between its marks, so its centre is a mean and needn't be a level. Weight in a distant band can pull a mark far out, and the centre too.", "Within 1.5 eV of the Fermi level the density of states, per eV and atom and averaged over about 0.1 eV, is highest (1.58) at −1.15 eV. It stays above half of that from −2.83 to −0.98 eV, which reaches beyond those 1.5 eV. Within 1.5 eV of the Fermi level it is lowest (0.14) at +0.30 eV.", "The remaining notes are on the crystal's structure and ground state.", "The ground state's moments on uranium are the spins alone, without the orbital moments that spin–orbit coupling brings. The real moments on uranium, and their order, may be quite different, and in many such metals they vanish.", "The magnetic order is undecided, since the lowest states are too close to rank with confidence.", "The ground state's bands, in r²SCAN+rVV10, touch or overlap only slightly, and that functional can close a real gap."]}, "run_times": {"this_property": ["Our DFT code, r²SCAN+rVV10 single point with density of states (12 atoms, 144 k-points, 800-point k-mesh for the density of states, spin-polarised): 7.6 min on 16 vCPUs (Intel Xeon)."]}}